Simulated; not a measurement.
{"material": "amorphous SiO₂/largely crystalline HfO₂ with an oxide layer of 75% Tc and 25% Na", "family": "dipole layers between amorphous silica and largely crystalline hafnia", "design": {"dopant": "Na", "codopant": "Tc", "share": 75}, "added_cations_1e14_per_cm2": {"Na": 1.81, "Tc": 5.44}, "method": "Learned potentials made this structure. NEP89 quenched the two films, and PET-MAD relaxed them, and then, with every mass set to 25 u, melted the middle of the stack at 5000 K, held it at 3200 K for 4.5 ps, cooled it to 1400 K in 9 ps and then to 100 K, and relaxed it. r²SCAN at 500 eV (PAW, Γ point, dipole correction) then relaxed it for up to 12 steps, towards 0.12 eV/Å. Atoms tagged 0 stayed where the potentials put them, and those tagged 2 moved as one body. The undoped stacks' and crystalline oxides' values were calculated beforehand in the DFT code, with the same PAW files. A threshold shift is the vacuum step of a blank, which is the same stack with a layer of HfO₂, less this stack's. In trials with Tc alone, no chain of bonds joined the silica to the hafnia in 8 of 11 cells. The shift of such a cell is that of two separate faces with the oxide between them, and not of a bonded gate stack.", "check_against_measurements": "This method missed its check: for six elements, differences between mean shifts were 0.32 V off, where 0.25 was allowed and predicting no change gives 0.44. That supports a large change's direction, and not its size. The other quantities are unchecked. No measured shift was compared for Na. No measured shift was compared for Tc.", "limits": "There is no silicon channel, gate metal or fixed charge, and the layer was put at the interface by hand. The potentials have no explicit long-range electrostatics. PET-MAD's energies favour large dipoles more than r²SCAN's do, so it probably exaggerates differences between layers. The slab's free faces can set its gap. The melt's height is fixed by an assumed volume for each oxide, which the added thickness mostly repeats.", "note": "This is one small glass. Its step scatters from glass to glass by 0.6 to 1.2 V, depending on the layer, so only the mean of many is a prediction. A state's shares are as the DFT code divides it among the atoms, and another division would give other shares.", "zero_of_the_shifts": "The blank only adds HfO₂ to HfO₂, which should shift nothing, yet its vacuum step lies 0.26 ± 0.05 V from that of the stack with no layer, for an unknown cause. So the zero of these shifts is unsure by about that much, and those from the blank were mostly more negative than the measured ones.", "left_out_of_the_mean_because": "the gap was under 0.2 eV", "r2SCAN": {"vacuum_step_hafnia_less_silica_eV": -2.165, "slab_gap_eV": 0.042, "highest_filled_state_shares": {"O": 0.94, "Si": 0.05, "Hf": 0.0, "Na": 0.01, "Tc": 0.0}, "lowest_empty_state_shares": {"O": 0.47, "Si": 0.0, "Hf": 0.02, "Na": 0.0, "Tc": 0.51}, "threshold_shift_V": 0.769, "largest_force_left_eV_per_angstrom": 0.109, "dopants": {"Na": {"effective_coordination_number": 4.93, "oxygen_bond_angstrom": 2.379, "share_of_its_oxygens_on_Si": 0.36, "share_of_its_oxygens_on_Hf": 0.36}, "Tc": {"effective_coordination_number": 4.02, "oxygen_bond_angstrom": 1.746, "share_of_its_oxygens_on_Si": 0.0, "share_of_its_oxygens_on_Hf": 0.43}}, "Si_O_Si_bridges": 46, "oxygens_on_one_Si": 4, "O_O_bonds": 1}, "structure_from_the_learned_potentials": {"cell_angstrom": [10.5, 10.5, 31.0], "elements": "O O Si O Si O O O O O Si Si O O O O O O O Si O O Si O O O O O Si O O O O Si O Si O Si O O Si O O O Si O O O Si O Si Si Si Si Si O O O O O O O O O Si Si Si Si O Si O Si O O O Hf O O O O O O O Hf Hf O O O O O Hf Hf O O O O O O Hf Hf O O Hf O Hf O O Hf Hf O Hf Hf O O Hf O Hf O O Hf O O O O O O Hf O Hf O O Hf O O O Hf O Hf Hf O O Hf Hf O O O Na O O O Tc O O Tc O Na O Tc Tc Tc O O Tc O O O O O O O O O O O", "tags": "111011001000011111000100110010101011101010011011010000000011000001111111212212121112222111212211112111111221122112221222212122221122111211222112111111111111111111111111111111", "positions_angstrom": [[2.028, 3.582, 11.868], [10.217, 4.656, 9.335], [1.243, 0.675, 9.08], [2.556, 7.418, 8.527], [1.788, 1.996, 11.801], [8.25, 1.183, 13.176], [2.048, 0.667, 7.7], [3.734, 3.728, 5.766], [1.317, 9.635, 9.63], [0.396, 8.59, 7.482], [4.088, 7.032, 8.177], [5.14, 9.681, 6.647], [4.251, 5.845, 7.089], [2.963, 1.27, 12.64], [4.876, 0.194, 11.224], [9.125, 3.67, 12.586], [0.124, 7.314, 9.633], [7.704, 4.005, 12.398], [7.866, 5.01, 7.377], [4.957, 4.532, 6.451], [5.914, 10.472, 7.849], [8.233, 10.463, 9.096], [1.022, 4.642, 8.34], [4.654, 8.32, 7.387], [8.693, 1.959, 10.669], [6.42, 8.915, 10.027], [7.579, 8.41, 7.678], [7.849, 2.363, 8.117], [9.199, 2.041, 12.201], [9.134, 9.117, 5.605], [0.274, 1.668, 12.347], [1.551, 3.405, 7.428], [7.125, 4.276, 9.742], [1.189, 8.236, 8.83], [6.776, 9.567, 12.635], [10.161, 5.96, 10.372], [4.769, 8.05, 11.762], [7.139, 3.821, 8.197], [3.453, 5.794, 11.604], [9.204, 5.132, 5.234], [2.163, 4.972, 11.098], [6.347, 9.361, 5.572], [3.873, 10.435, 5.974], [2.22, 4.875, 9.444], [5.712, 9.335, 11.428], [7.524, 7.031, 5.491], [6.108, 5.794, 11.672], [1.883, 1.585, 10.232], [2.306, 0.413, 6.116], [4.868, 2.93, 11.703], [7.704, 5.474, 5.829], [7.001, 9.549, 8.672], [0.225, 5.644, 5.622], [2.143, 3.384, 5.886], [7.676, 8.526, 6.052], [5.615, 3.677, 7.668], [6.231, 4.824, 5.422], [2.024, 1.841, 5.383], [4.868, 6.616, 9.51], [10.308, 1.331, 8.696], [0.423, 7.21, 5.166], [0.58, 5.734, 7.216], [1.295, 9.807, 5.45], [1.266, 4.502, 5.057], [0.193, 8.676, 5.891], [4.783, 6.564, 11.131], [7.418, 5.033, 11.112], [8.766, 1.463, 9.137], [8.659, 6.053, 10.933], [6.928, 0.331, 13.672], [5.558, 1.22, 13.547], [4.57, 1.484, 12.214], [9.185, 6.78, 24.108], [7.388, 0.251, 22.306], [7.435, 9.532, 25.882], [5.688, 8.243, 25.502], [4.052, 5.346, 22.081], [2.19, 4.26, 23.918], [3.957, 10.364, 22.223], [3.939, 1.85, 25.94], [5.374, 7.746, 20.734], [8.714, 6.875, 13.928], [0.456, 0.203, 22.352], [9.192, 3.001, 25.506], [0.437, 0.416, 24.408], [5.693, 4.251, 23.921], [0.441, 1.85, 25.935], [4.334, 5.467, 18.382], [7.344, 5.381, 22.342], [0.57, 6.767, 18.492], [9.186, 8.244, 25.5], [1.995, 9.454, 21.777], [3.933, 9.534, 25.876], [7.437, 7.092, 25.928], [0.431, 5.565, 22.286], [5.505, 2.844, 19.878], [0.226, 3.156, 21.464], [9.11, 6.537, 16.7], [7.437, 5.66, 24.402], [7.203, 9.54, 17.024], [0.128, 8.472, 21.141], [5.929, 5.253, 20.207], [7.32, 6.962, 20.059], [2.516, 7.605, 21.139], [5.874, 9.41, 21.82], [3.934, 7.094, 25.928], [3.937, 4.289, 25.874], [2.132, 3.818, 21.628], [0.598, 6.618, 20.578], [0.433, 9.535, 25.872], [3.936, 5.663, 24.402], [5.774, 3.951, 21.838], [7.601, 2.965, 21.422], [7.441, 1.848, 25.943], [3.938, 0.416, 24.414], [0.439, 4.29, 25.869], [7.331, 1.377, 19.916], [5.691, 9.502, 23.923], [2.188, 6.782, 24.104], [5.692, 2.998, 25.508], [2.19, 1.53, 24.12], [9.127, 5.854, 20.358], [5.687, 6.776, 24.112], [2.337, 0.046, 20.251], [2.185, 9.506, 23.918], [9.19, 4.255, 23.918], [2.19, 3.002, 25.504], [5.69, 1.527, 24.127], [3.868, 1.344, 20.518], [7.101, 10.379, 15.191], [9.188, 1.53, 24.122], [7.439, 0.413, 24.415], [9.135, 9.284, 16.463], [3.292, 8.323, 18.67], [9.063, 0.505, 20.213], [2.186, 8.246, 25.497], [0.378, 0.258, 14.976], [9.2, 9.804, 21.763], [0.436, 5.665, 24.396], [7.442, 4.288, 25.876], [9.181, 9.505, 23.922], [9.122, 4.302, 21.807], [3.911, 6.367, 20.346], [0.438, 7.094, 25.924], [2.127, 5.284, 20.204], [5.506, 3.503, 17.184], [0.592, 1.465, 19.718], [7.185, 0.646, 18.079], [2.519, 6.354, 16.636], [4.059, 2.715, 22.063], [0.551, 6.362, 16.76], [3.875, 0.677, 18.29], [7.29, 4.888, 15.18], [6.298, 4.091, 18.552], [7.061, 5.587, 18.143], [5.695, 3.852, 13.577], [4.635, 5.202, 15.356], [0.32, 9.697, 16.256], [3.641, 9.616, 17.602], [7.948, 6.443, 15.358], [5.138, 9.189, 16.885], [2.49, 2.673, 20.069], [3.672, 5.037, 16.734], [2.541, 9.677, 16.29], [7.416, 8.217, 18.604], [0.47, 4.85, 16.073], [6.726, 7.591, 15.744], [0.791, 5.748, 11.508], [0.696, 7.946, 15.76], [5.697, 0.222, 20.329], [7.773, 3.162, 18.737], [2.782, 3.622, 16.705], [7.732, 8.353, 21.471], [0.611, 10.464, 17.75]]}, "structure_after_r2SCAN": {"cell_angstrom": [10.5, 10.5, 31.0], "elements": "O O Si O Si O O O O O Si Si O O O O O O O Si O O Si O O O O O Si O O O O Si O Si O Si O O Si O O O Si O O O Si O Si Si Si Si Si O O O O O O O O O Si Si Si Si O Si O Si O O O Hf O O O O O O O Hf Hf O O O O O Hf Hf O O O O O O Hf Hf O O Hf O Hf O O Hf Hf O Hf Hf O O Hf O Hf O O Hf O O O O O O Hf O Hf O O Hf O O O Hf O Hf Hf O O Hf Hf O O O Na O O O Tc O O Tc O Na O Tc Tc Tc O O Tc O O O O O O O O O O O", "tags": "111011001000011111000100110010101011101010011011010000000011000001111111212212121112222111212211112111111221122112221222212122221122111211222112111111111111111111111111111111", "positions_angstrom": [[2.057, 3.58, 11.869], [10.221, 4.643, 9.342], [1.24, 0.666, 9.073], [2.556, 7.418, 8.527], [1.797, 1.998, 11.779], [8.262, 1.204, 13.128], [2.048, 0.667, 7.7], [3.734, 3.728, 5.766], [1.319, 9.633, 9.636], [0.396, 8.59, 7.482], [4.088, 7.032, 8.177], [5.14, 9.681, 6.647], [4.251, 5.845, 7.089], [2.959, 1.255, 12.626], [4.84, 0.141, 11.203], [9.14, 3.692, 12.588], [0.135, 7.307, 9.637], [7.724, 4.009, 12.378], [7.866, 5.01, 7.377], [4.957, 4.532, 6.451], [5.914, 10.472, 7.849], [8.2, 10.473, 9.16], [1.022, 4.642, 8.34], [4.654, 8.32, 7.387], [8.72, 2.017, 10.645], [6.391, 8.873, 9.993], [7.579, 8.41, 7.678], [7.849, 2.363, 8.117], [9.219, 2.071, 12.171], [9.134, 9.117, 5.605], [0.285, 1.69, 12.33], [1.551, 3.405, 7.428], [7.115, 4.282, 9.738], [1.189, 8.236, 8.83], [6.82, 9.564, 12.545], [10.166, 5.955, 10.366], [4.784, 8.022, 11.782], [7.139, 3.821, 8.197], [3.448, 5.792, 11.616], [9.204, 5.132, 5.234], [2.163, 4.97, 11.094], [6.347, 9.361, 5.572], [3.873, 10.435, 5.974], [2.217, 4.877, 9.448], [5.708, 9.303, 11.393], [7.524, 7.031, 5.491], [6.104, 5.766, 11.677], [1.882, 1.591, 10.215], [2.306, 0.413, 6.116], [4.856, 2.87, 11.645], [7.704, 5.474, 5.829], [7.001, 9.549, 8.672], [0.225, 5.644, 5.622], [2.143, 3.384, 5.886], [7.676, 8.526, 6.052], [5.615, 3.677, 7.668], [6.231, 4.824, 5.422], [2.024, 1.841, 5.383], [4.859, 6.606, 9.515], [10.297, 1.295, 8.682], [0.423, 7.21, 5.166], [0.58, 5.734, 7.216], [1.295, 9.807, 5.45], [1.266, 4.502, 5.057], [0.193, 8.676, 5.891], [4.782, 6.545, 11.13], [7.428, 5.038, 11.096], [8.763, 1.465, 9.133], [8.662, 6.06, 10.923], [6.962, 0.319, 13.582], [5.569, 1.175, 13.497], [4.558, 1.431, 12.184], [9.136, 6.66, 23.917], [7.334, 0.156, 22.12], [7.386, 9.412, 25.69], [5.639, 8.124, 25.311], [4.017, 5.264, 21.894], [2.141, 4.14, 23.727], [3.912, 10.266, 22.034], [3.89, 1.73, 25.749], [5.324, 7.692, 20.468], [8.741, 6.788, 13.788], [0.4, 0.109, 22.168], [9.143, 2.881, 25.315], [0.388, 0.296, 24.216], [5.644, 4.132, 23.73], [0.392, 1.73, 25.744], [4.281, 5.242, 18.273], [7.297, 5.284, 22.16], [0.515, 6.822, 18.32], [9.137, 8.124, 25.309], [1.946, 9.37, 21.585], [3.884, 9.414, 25.685], [7.388, 6.972, 25.737], [0.386, 5.468, 22.09], [5.422, 2.811, 19.664], [0.163, 3.056, 21.279], [9.138, 6.398, 16.54], [7.388, 5.541, 24.211], [7.322, 9.503, 16.89], [0.082, 8.387, 20.977], [5.926, 5.187, 20.046], [7.313, 6.907, 19.881], [2.48, 7.539, 20.901], [5.814, 9.338, 21.612], [3.885, 6.974, 25.737], [3.888, 4.169, 25.683], [2.06, 3.739, 21.434], [0.554, 6.554, 20.377], [0.384, 9.415, 25.681], [3.887, 5.543, 24.211], [5.72, 3.85, 21.65], [7.544, 2.886, 21.237], [7.392, 1.728, 25.752], [3.889, 0.296, 24.223], [0.39, 4.171, 25.678], [7.285, 1.331, 19.718], [5.642, 9.382, 23.732], [2.139, 6.662, 23.913], [5.643, 2.878, 25.317], [2.141, 1.41, 23.929], [9.089, 5.768, 20.178], [5.638, 6.656, 23.92], [2.271, -0.0, 20.09], [2.136, 9.386, 23.727], [9.141, 4.135, 23.727], [2.141, 2.882, 25.313], [5.641, 1.407, 23.936], [3.798, 1.278, 20.298], [7.176, 10.315, 15.081], [9.139, 1.41, 23.931], [7.39, 0.293, 24.224], [9.325, 9.368, 16.444], [3.099, 8.386, 18.336], [9.006, 0.438, 20.022], [2.137, 8.126, 25.306], [0.515, 0.137, 14.74], [9.149, 9.726, 21.568], [0.387, 5.545, 24.205], [7.393, 4.168, 25.685], [9.132, 9.385, 23.73], [9.079, 4.225, 21.614], [3.874, 6.268, 20.165], [0.389, 6.975, 25.733], [2.072, 5.212, 20.023], [5.436, 3.5, 16.931], [0.54, 1.396, 19.492], [7.194, 0.635, 17.888], [2.55, 6.166, 16.574], [3.998, 2.624, 21.87], [0.612, 6.258, 16.63], [3.773, 0.675, 18.058], [7.285, 4.836, 15.047], [6.212, 4.082, 18.363], [6.947, 5.592, 17.939], [5.688, 3.857, 13.469], [4.697, 5.337, 15.18], [0.505, 9.596, 16.036], [3.647, 9.623, 17.308], [7.966, 6.376, 15.212], [5.255, 9.17, 16.946], [2.43, 2.623, 19.866], [3.749, 4.868, 16.501], [2.788, 9.621, 15.818], [7.55, 8.179, 18.471], [0.505, 4.688, 16.116], [6.804, 7.575, 15.625], [0.788, 5.737, 11.513], [0.776, 7.851, 15.568], [5.651, 0.18, 20.136], [7.688, 3.16, 18.565], [2.82, 3.517, 16.19], [7.672, 8.266, 21.318], [1.034, 10.319, 17.495]]}, "run_times": ["melt and quench of 2 cells with the learned potential PET-MAD, 64 runs (174 atoms): 2,402 to 5,936 s each on 4 vCPUs (AMD EPYC, Intel Xeon).", "r²SCAN relaxation, 128 runs (174 atoms): 200 to 1,229 s each on 16 vCPUs (AMD EPYC, Intel Xeon).", "HSE06 single point, 3 runs (174 atoms): 1,116 to 1,695 s each on 16 vCPUs (Intel Xeon)."]}